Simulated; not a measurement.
{"material": "amorphous SiO₂/largely crystalline HfO₂ with an oxide layer of 75% Ga and 25% Sm", "family": "dipole layers between amorphous silica and largely crystalline hafnia", "design": {"dopant": "Ga", "codopant": "Sm", "share": 25}, "added_cations_1e14_per_cm2": {"Ga": 5.44, "Sm": 1.81}, "method": "Learned potentials made this structure. NEP89 quenched the two films, and PET-MAD relaxed them, and then, with every mass set to 25 u, melted the middle of the stack at 5000 K, held it at 3200 K for 4.5 ps, cooled it to 1400 K in 9 ps and then to 100 K, and relaxed it. r²SCAN in our DFT code at 500 eV (PAW, Γ point, dipole correction) then relaxed it for up to 12 steps, towards 0.12 eV/Å. Atoms tagged 0 stayed where the potentials put them, and those tagged 2 moved as one body. The undoped stacks' and crystalline oxides' values were calculated beforehand in our DFT code, with the same PAW files. A threshold shift is the vacuum step of a blank, which is the same stack with a layer of HfO₂, less this stack's. The learned potential is poor for open 4f shells, so it melted Y in place of Sm, and only the DFT relaxation tells the two apart. There Sm is trivalent, with its 4f electrons held in the core, so their levels are left out of the gap.", "check_against_measurements": "This method missed its check: for six elements, differences between mean shifts were 0.32 V off, where 0.25 was allowed and predicting no change gives 0.44. That supports a large change's direction, and not its size. The other quantities are unchecked. No measured shift was compared for Ga. No measured shift was compared for Sm.", "limits": "There is no silicon channel, gate metal or fixed charge, and the layer was put at the interface by hand. The potentials have no explicit long-range electrostatics. PET-MAD's energies favour large dipoles more than r²SCAN's do, so it probably exaggerates differences between layers. The slab's free faces can set its gap. The melt's height is fixed by an assumed volume for each oxide, which the added thickness mostly repeats.", "note": "This is one small glass. Its step scatters from glass to glass by 0.6 to 1.2 V, depending on the layer, so only the mean of many is a prediction. A state's shares are as our DFT code divides it among the atoms, and another division would give other shares.", "caution": "Some of these results are doubtful; see the notes after them.", "zero_of_the_shifts": "The blank only adds HfO₂ to HfO₂, which should shift nothing, yet its vacuum step lies 0.26 ± 0.05 V from that of the stack with no layer, for an unknown cause. So the zero of these shifts is unsure by about that much, and those from the blank were mostly more negative than the measured ones. This layer's mean shift is negative from the blank and positive from the stack with no layer, so the calculation doesn't show which way it moves a threshold.", "threshold_shift_of_all_cells_V": {"mean": -0.118, "standard_error": 0.086, "cells": 127, "mean_from_the_stack_with_no_layer": 0.145}, "r2SCAN": {"vacuum_step_hafnia_less_silica_eV": -1.014, "slab_gap_eV": 3.603, "highest_filled_state_shares": {"O": 0.93, "Si": 0.0, "Hf": 0.07, "Ga": 0.0, "Sm": 0.0}, "lowest_empty_state_shares": {"O": 0.52, "Si": 0.05, "Hf": 0.08, "Ga": 0.34, "Sm": 0.01}, "threshold_shift_V": -0.661, "largest_force_left_eV_per_angstrom": 0.069, "dopants": {"Ga": {"effective_coordination_number": 4.03, "oxygen_bond_angstrom": 1.869, "share_of_its_oxygens_on_Si": 0.23, "share_of_its_oxygens_on_Hf": 0.77}, "Sm": {"effective_coordination_number": 5.76, "oxygen_bond_angstrom": 2.345, "share_of_its_oxygens_on_Si": 0.15, "share_of_its_oxygens_on_Hf": 0.85}}, "Si_O_Si_bridges": 44, "oxygens_on_one_Si": 8, "O_O_bonds": 0}, "structure_from_the_learned_potentials": {"cell_angstrom": [10.5, 10.5, 29.0], "elements": "O O O Si O O O Si Si Si O O O O Si O O O O O O O O O O Si Si O O O Si Si O Si O O Si O O O Si Si Si O Si O O Si O O O O O O O O Si O Si O O Si Si O Si O Si Si O Si O O O Hf O O Hf O O Hf O O O Hf O O Hf Hf Hf O O Hf Hf O O O Hf Hf O O O O O O O Hf O Hf Hf Hf O O O O O O O Hf O O Hf O O Hf O Hf O O O Hf Hf O Hf O O O O O O O O Hf Hf O O O Ga O O O Ga O Ga O O O Ga Ga O O Sm O Ga Sm", "tags": "10011101101011011000001010011010111000100000101001110010001011000011011122122111111212222111221121222212211112121222111122112111111121211222212111111111111111111111", "positions_angstrom": [[7.754, 9.903, 12.44], [8.244, 7.063, 5.242], [1.873, 1.411, 7.062], [3.111, 1.197, 13.289], [3.124, 5.017, 12.236], [2.49, 6.312, 10.192], [1.326, 9.439, 7.331], [7.167, 6.074, 11.031], [9.724, 2.543, 9.698], [7.905, 9.722, 8.538], [7.393, 0.4, 14.87], [9.821, 8.393, 6.521], [0.041, 3.982, 13.874], [1.828, 1.404, 14.284], [4.308, 3.884, 6.451], [2.658, 0.89, 11.75], [4.859, 3.681, 10.752], [9.495, 9.501, 8.868], [7.973, 9.884, 5.327], [5.726, 4.216, 5.728], [7.394, 2.097, 5.595], [3.8, 10.243, 7.556], [5.223, 4.817, 13.642], [7.485, 3.846, 7.644], [7.406, 5.859, 9.441], [7.238, 3.66, 6.031], [0.405, 1.994, 6.811], [0.266, 2.41, 10.997], [5.587, 5.985, 11.42], [1.698, 5.361, 7.798], [4.086, 8.966, 12.89], [2.68, 9.256, 8.178], [2.423, 3.772, 9.953], [1.972, 10.025, 11.218], [8.796, 1.346, 10.401], [7.784, 0.582, 7.657], [1.443, 4.853, 6.267], [3.001, 4.612, 5.756], [4.004, 2.525, 13.219], [8.394, 4.509, 5.253], [8.338, 4.94, 8.502], [3.43, 1.327, 7.451], [1.965, 6.646, 8.737], [0.536, 7.417, 8.794], [6.885, 9.063, 11.384], [4.382, 4.26, 8.055], [9.245, 4.077, 9.551], [0.031, 8.687, 7.923], [7.431, 8.528, 7.499], [2.343, 9.721, 9.692], [2.631, 8.819, 12.117], [5.322, 9.029, 11.835], [0.649, 3.451, 6.174], [0.347, 5.81, 5.464], [7.002, 9.654, 9.874], [4.195, 2.248, 6.364], [9.213, 5.822, 5.779], [9.158, 5.789, 7.406], [4.756, 4.739, 12.027], [9.852, 1.128, 5.931], [4.221, 7.685, 13.878], [9.954, 1.077, 11.583], [8.248, 0.815, 6.103], [3.086, 7.684, 8.118], [8.273, 8.459, 6.084], [10.147, 2.132, 8.206], [2.055, 4.963, 10.959], [3.932, 3.423, 9.418], [3.798, 1.894, 8.923], [8.502, 10.423, 13.786], [0.365, 10.234, 11.414], [7.562, 7.589, 11.415], [9.274, 1.098, 21.482], [5.35, 9.934, 22.183], [6.14, 2.612, 19.757], [4.077, 2.792, 23.38], [5.55, 6.255, 21.87], [9.45, 10.182, 19.527], [9.6, 7.951, 21.026], [3.014, 5.094, 19.46], [1.903, 8.797, 17.195], [7.236, 7.044, 17.947], [9.066, 5.035, 18.527], [2.97, 7.817, 23.126], [1.338, 4.74, 18.035], [1.182, 4.468, 21.687], [5.444, 2.722, 21.84], [7.904, 1.055, 23.018], [0.512, 6.464, 21.67], [6.761, 4.109, 17.655], [6.946, 8.022, 14.981], [7.58, 0.78, 19.549], [2.73, 4.471, 22.989], [3.531, 9.772, 23.575], [8.992, 3.95, 21.158], [7.408, 6.771, 20.771], [0.111, 2.666, 21.947], [3.382, 9.524, 18.326], [6.149, 8.203, 22.672], [6.998, 6.042, 23.367], [3.936, 4.375, 21.344], [6.464, 4.44, 21.463], [3.486, 3.244, 18.731], [8.864, 9.576, 22.98], [1.275, 8.412, 22.217], [8.972, 7.386, 14.966], [0.9, 2.55, 19.901], [6.697, 9.728, 16.293], [7.492, 4.239, 19.569], [8.125, 7.676, 22.541], [9.949, 6.611, 13.457], [9.272, 2.725, 23.499], [4.687, 8.908, 16.606], [1.599, 2.801, 23.552], [1.7, 6.226, 23.431], [1.254, 0.809, 22.011], [8.313, 9.373, 17.316], [5.278, 6.954, 18.132], [9.645, 3.456, 16.401], [5.107, 5.668, 19.625], [10.361, 9.905, 21.418], [4.003, 7.845, 21.468], [1.758, 10.412, 19.295], [0.861, 2.835, 15.289], [6.287, 0.112, 23.758], [5.234, 2.466, 17.835], [7.149, 9.428, 20.246], [0.961, 1.84, 17.265], [3.98, 10.36, 13.744], [1.115, 6.768, 17.584], [10.353, 3.396, 18.357], [10.008, 6.406, 16.3], [8.036, 4.368, 22.865], [3.809, 0.915, 17.991], [6.567, 0.994, 21.453], [1.495, 6.412, 19.937], [4.893, 6.231, 16.125], [6.797, 2.807, 23.348], [9.428, 6.101, 22.877], [3.953, 0.996, 21.504], [4.155, 6.083, 23.389], [8.351, 8.1, 19.241], [2.829, 1.191, 23.151], [3.211, 6.582, 18.059], [10.246, 7.944, 18.443], [5.011, 2.758, 15.968], [6.092, 6.291, 14.773], [0.641, 5.181, 11.612], [6.47, 0.743, 17.816], [2.405, 4.076, 15.124], [8.342, 4.819, 16.719], [9.442, 9.327, 14.536], [3.666, 7.63, 15.677], [7.764, 5.563, 15.11], [9.419, 1.146, 13.126], [2.014, 6.903, 15.585], [9.584, 4.963, 12.635], [2.24, 1.727, 18.811], [7.959, 4.983, 11.92], [8.616, 2.481, 19.03], [1.532, 5.763, 13.885], [4.866, 8.587, 19.16], [4.167, 3.586, 14.688], [0.12, 9.996, 17.695]]}, "structure_after_r2SCAN": {"cell_angstrom": [10.5, 10.5, 29.0], "elements": "O O O Si O O O Si Si Si O O O O Si O O O O O O O O O O Si Si O O O Si Si O Si O O Si O O O Si Si Si O Si O O Si O O O O O O O O Si O Si O O Si Si O Si O Si Si O Si O O O Hf O O Hf O O Hf O O O Hf O O Hf Hf Hf O O Hf Hf O O O Hf Hf O O O O O O O Hf O Hf Hf Hf O O O O O O O Hf O O Hf O O Hf O Hf O O O Hf Hf O Hf O O O O O O O O Hf Hf O O O Ga O O O Ga O Ga O O O Ga Ga O O Sm O Ga Sm", "tags": "10011101101011011000001010011010111000100000101001110010001011000011011122122111111212222111221121222212211112121222111122112111111121211222212111111111111111111111", "positions_angstrom": [[7.801, 9.933, 12.416], [8.244, 7.063, 5.242], [1.873, 1.411, 7.062], [3.142, 1.137, 13.295], [3.148, 5.024, 12.221], [2.509, 6.311, 10.181], [1.326, 9.439, 7.331], [7.149, 6.128, 10.988], [9.744, 2.543, 9.699], [7.905, 9.722, 8.538], [7.475, 0.451, 14.839], [9.821, 8.393, 6.521], [0.003, 4.024, 13.805], [1.826, 1.346, 14.239], [4.308, 3.884, 6.451], [2.706, 0.822, 11.753], [4.885, 3.697, 10.737], [9.495, 9.501, 8.868], [7.973, 9.884, 5.327], [5.726, 4.216, 5.728], [7.394, 2.097, 5.595], [3.8, 10.243, 7.556], [5.301, 4.815, 13.562], [7.485, 3.846, 7.644], [7.418, 5.895, 9.408], [7.238, 3.66, 6.031], [0.405, 1.994, 6.811], [0.325, 2.386, 10.96], [5.558, 6.05, 11.328], [1.698, 5.361, 7.798], [4.144, 8.952, 12.832], [2.68, 9.256, 8.178], [2.442, 3.772, 9.953], [1.995, 9.975, 11.226], [8.826, 1.348, 10.408], [7.784, 0.582, 7.657], [1.443, 4.853, 6.267], [3.001, 4.612, 5.756], [4.048, 2.446, 13.239], [8.394, 4.509, 5.253], [8.338, 4.94, 8.502], [3.43, 1.327, 7.451], [1.965, 6.646, 8.737], [0.536, 7.417, 8.794], [6.903, 9.122, 11.363], [4.382, 4.26, 8.055], [9.235, 4.071, 9.556], [0.031, 8.687, 7.923], [7.431, 8.528, 7.499], [2.346, 9.703, 9.692], [2.662, 8.753, 12.11], [5.333, 9.145, 11.754], [0.649, 3.451, 6.174], [0.347, 5.81, 5.464], [7.005, 9.712, 9.86], [4.195, 2.248, 6.364], [9.213, 5.822, 5.779], [9.158, 5.789, 7.406], [4.777, 4.794, 11.975], [9.852, 1.128, 5.931], [4.448, 7.661, 13.76], [10.007, 1.068, 11.561], [8.248, 0.815, 6.103], [3.086, 7.684, 8.118], [8.273, 8.459, 6.084], [10.147, 2.132, 8.206], [2.072, 4.965, 10.957], [3.944, 3.421, 9.418], [3.798, 1.894, 8.923], [8.563, 10.449, 13.754], [0.39, 10.202, 11.413], [7.545, 7.638, 11.373], [9.536, 1.204, 21.392], [5.612, 10.04, 22.093], [6.31, 2.7, 19.674], [4.339, 2.898, 23.291], [5.812, 6.361, 21.78], [9.643, 10.228, 19.461], [9.861, 8.053, 20.928], [3.226, 5.166, 19.407], [2.098, 8.853, 17.188], [7.421, 7.213, 17.821], [9.163, 5.076, 18.283], [3.232, 7.923, 23.037], [1.494, 4.83, 18.001], [1.444, 4.574, 21.598], [5.706, 2.828, 21.75], [8.166, 1.161, 22.929], [0.774, 6.57, 21.58], [6.854, 4.096, 17.574], [7.08, 8.042, 14.928], [7.766, 0.836, 19.442], [2.992, 4.577, 22.9], [3.793, 9.878, 23.486], [9.241, 4.075, 21.042], [7.667, 6.864, 20.669], [0.374, 2.772, 21.857], [3.545, 9.592, 18.309], [6.411, 8.309, 22.582], [7.26, 6.148, 23.278], [4.198, 4.481, 21.255], [6.726, 4.546, 21.373], [3.639, 3.297, 18.704], [9.126, 9.682, 22.891], [1.538, 8.518, 22.128], [9.088, 7.403, 14.918], [1.062, 2.643, 19.805], [6.838, 9.776, 16.284], [7.675, 4.302, 19.482], [8.387, 7.782, 22.452], [9.87, 6.718, 13.28], [9.535, 2.831, 23.41], [4.869, 8.988, 16.552], [1.861, 2.907, 23.463], [1.962, 6.332, 23.341], [1.516, 0.915, 21.922], [8.457, 9.54, 17.318], [5.481, 7.019, 18.06], [9.708, 3.369, 16.305], [5.384, 5.722, 19.534], [10.623, 10.011, 21.329], [4.266, 7.951, 21.379], [1.917, 10.491, 19.282], [0.89, 2.849, 15.144], [6.55, 0.218, 23.668], [5.351, 2.516, 17.774], [7.338, 9.515, 20.189], [1.121, 1.954, 17.18], [3.974, 10.286, 13.765], [1.36, 6.834, 17.467], [10.523, 3.476, 18.255], [10.48, 6.464, 15.934], [8.298, 4.474, 22.776], [3.924, 0.967, 17.885], [6.829, 1.099, 21.364], [1.754, 6.544, 19.854], [5.13, 6.273, 16.061], [7.06, 2.913, 23.259], [9.69, 6.207, 22.788], [4.216, 1.101, 21.415], [4.417, 6.189, 23.299], [8.563, 8.184, 19.168], [3.091, 1.297, 23.061], [3.446, 6.588, 17.987], [10.367, 7.924, 18.233], [5.084, 2.874, 15.927], [6.249, 6.298, 14.654], [0.629, 5.18, 11.53], [6.582, 0.818, 17.744], [2.425, 4.085, 15.033], [8.339, 4.606, 16.57], [9.52, 9.363, 14.505], [3.983, 7.701, 15.572], [7.919, 5.569, 15.054], [9.491, 1.164, 13.107], [2.356, 7.014, 15.557], [9.58, 5.011, 12.548], [2.394, 1.794, 18.753], [7.917, 5.042, 11.901], [8.797, 2.55, 18.963], [1.487, 5.929, 13.93], [5.077, 8.668, 19.065], [4.198, 3.61, 14.62], [0.271, 10.101, 17.528]]}, "notes_on_the_results": {"known_limit": "Where our DFT code holds a lanthanide's 4f shell in the core, it uses pslibrary's PAW files with an added f projector. That projector was set by agreement with VASP, so a repeat in VASP isn't wholly independent. "}, "run_times": ["melt and quench of 2 cells with the learned potential PET-MAD, 64 runs (164 atoms): 2,119 to 5,181 s each on 4 vCPUs (AMD EPYC, Intel Xeon).", "r²SCAN relaxation in our DFT code, 128 runs (164 atoms): 123 to 855 s each on 16 vCPUs (AMD EPYC, Intel Xeon).", "HSE06 single point in our DFT code, 4 runs (164 atoms): 440 to 937 s each on 16 vCPUs (AMD EPYC, Intel Xeon)."]}